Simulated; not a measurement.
{"formula": "La3MoO7", "space_group": "Cmcm", "property": "surface energy and band edges", "of": {"face": "(1 1 0)", "terminations": ["half a plane of O, with 2 O at 0.39 Å and La at 1.00 Å beneath it as cut", "half a plane of O, with 3 O at 1.53 Å beneath it as cut"]}, "method": {"name": "r²SCAN+U (U = 2.7 eV on Mo) on a slab, with HSE06 for the band edges that are marked so", "program": "dft", "known_error": "Magnets with a gap are untested, and on ten faces of other crystals ionisation energies were on average 0.8 eV too low in r²SCAN and 0.4 eV off in HSE06, and up to 1.7 and 1.1 too low. No slab in those tests had a U."}, "notes": ["The slab was started in the crystal's magnetic order, and no other was tried at the face.", "The band edges are the crystal's own, and leave out the face's states in the gap, which either side may hold.", "The moments are sizes, for each element's outermost atoms, however deep those lie. Each is within a sphere whose radius is about 0.4 of its atom's shortest bond, so a change in that bond at the face changes the value by that alone.", "The cut leaves half of one plane on each side, and a face that ends in a whole plane can have very different values.", "The cut breaks 15.2 La–O (2.33 to 2.74 Å) and 1.9 Mo–O (1.97 Å) bonds per nm², for the two new faces together.", "The slab's two sides differ, so its energy and stress are their means, and any pair of numbers is in the order of the terminations.", "The slab is bare and stoichiometric. A learned potential (PET-OMat) chose its cut and starting positions, from which r²SCAN+U relaxed it, with its middle held. A reconstruction may have been missed.", "The remaining notes are on the crystal's structure and ground state.", "The gap in r²SCAN+U may be too narrow, but a U on Mo or W can also open a gap in a crystal that is really a metal.", "r²SCAN+U can choose the wrong magnetic order, or give one to a crystal that really has none.", "A U can give moments to a compound with one d electron that really has none, as it does the metal SrVO₃, and VO₂, whose ions really pair."], "caution": "Some of these results are doubtful; see the notes after them.", "values": {"mean_surface_energy_J_per_m2": 0.79, "ionisation_energy_eV": [4.48, 4.69], "electron_affinity_eV": [3.31, 3.52], "ionisation_energy_hse06_eV": [4.61, 4.8], "electron_affinity_hse06_eV": [3.17, 3.36], "filled_surface_states_above_valence_top_eV": 0.48, "mean_tensile_surface_stress_averaged_over_directions_N_per_m": 1.1, "outer_atoms_move_out_from_slab_middle_A": [{"O": -0.32}, {"O": -0.51}], "moment_within_spheres_of_topmost_atoms_μB": [{"Mo": 0.52}, {"Mo": {"least": 0.05, "greatest": 0.97}}], "their_moment_within_spheres_in_the_crystal_μB": [{"Mo": 0.55}, {"Mo": 0.55}]}, "structure": {"cell": {"a": 7.719, "b": 10.992, "c": 7.814}, "sites": [["La", "4a", 0, 0, 0], ["La", "8g", 0.2332, 0.2674, 0.25], ["Mo", "4b", 0, 0.5, 0], ["O", "4c", 0, 0.133, 0.25], ["O", "4c", 0, 0.4411, 0.25], ["O", "4c", 0, 0.871, 0.25], ["O", "16h", 0.189, 0.3812, 0.527]], "relaxed_in": "r²SCAN+U (U = 2.7 eV on Mo)", "starting_structure": "a calculated one from the Alexandria database", "slab": {"atoms": 132, "thickness_A": 19.0, "surface_cell": {"a": 7.81, "b": 13.43, "gamma": 90.0}}}, "ground_state": {"method": "r²SCAN+U", "program": "dft", "energy_above_hull_meV_per_atom": 19, "magnetic_order": "antiferromagnetic"}, "notes_on_the_results": {"notes": ["The surface energy isn't converged with thickness, or else the two slabs' spins or orbitals are in different states: a thinner slab gives 0.85 J/m².", "In HSE06 the crystal and the slab may have their open shells in different states, so its band edges are less sure.", "The surface stress isn't converged with thickness: a thinner slab gives 0.7 N/m.", "In the slab's middle, the orbitals that have a U started from the crystal's own filling. Near its faces they went on from a thinner slab's, which had started from that too. The free atoms were slightly shaken. Some or all of the outer Mo ions ended in another filling than the crystal's. The outer ions' other fillings weren't searched, and one may lie lower.", "The remaining notes are on the crystal's structure and ground state.", "The crystal lies 19 meV per atom above another structure of this formula, one from the Materials Project in space group P2_12_12_1."]}, "run_times": {"this_property": ["The learned potential PET-OMat, first guess at the structure, which DFT may not use (44 atoms): 10 s on 4 vCPUs (Intel Xeon).", "The learned potential PET-OMat, screening and relaxations of candidate slabs, 4 runs: from 2.5 min (at most 96 atoms, 1 face) to 15 min (at most 200 atoms, 8 faces) on 16 vCPUs, summing to 30 min.", "r²SCAN+U relaxation in a fixed cell, 7 runs (spin-polarised): from 99 s (44 atoms, 24 k-points, 11 steps) to 60 min (132 atoms, 6 k-points, cell with vacuum, 18 steps) on 16 vCPUs, summing to 92 min.", "r²SCAN+U single point, 10 runs (spin-polarised): from 10 s (44 atoms, 24 k-points) to 6.3 min (132 atoms, 6 k-points, cell with vacuum) on 16 vCPUs, summing to 21 min.", "r²SCAN+U single point with band energies, 2 runs (spin-polarised): 20 s (44 atoms, 18 k-points, bands at 1 k-point) and 9.4 min (132 atoms, 12 k-points, bands at 17 k-points, cell with vacuum) on 16 vCPUs.", "HSE06 single point with band energies, 2 runs (44 atoms, 18 k-points, bands at 2 k-points, spin-polarised): 87 to 94 s each on 32 vCPUs.", "PBEsol+U single point, 2 runs (44 atoms, 4 k-points, spin-polarised): 20 to 21 s each on 4 vCPUs (AMD EPYC).", "PBEsol+U search for the lowest filling of the orbitals (44 atoms, 4 k-points, spin-polarised, light settings): 5.5 min on 4 vCPUs (AMD EPYC).", "HSE06 single point (88 atoms, 6 k-points, spin-polarised, cell with vacuum): 6.1 h on 32 vCPUs (Intel Xeon).", "Together these used 239 vCPU-hours.", "These runs were for 3 cuts of its faces together."]}}